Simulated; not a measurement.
{"formula": "Sr3CoIrO6", "space_group": "C2/c", "property": "lattice thermal conductivity", "of": {"temperature_K": 300}, "method": {"name": "the phonons' Boltzmann equation by relaxation times, with three-phonon and isotope scattering but none by spins, and wave-like tunnelling between branches, on forces from r²SCAN+U", "program": "The DFT code and phono3py 4.13, with our own scripts for the force constants", "known_error": "In our tests near 300 K, some in PBEsol, crystals that were too anharmonic for this method or had imaginary modes came out at 0.3 to 4 times the measured value."}, "notes": ["Co and Ir are ordered here on sites with like surroundings, over which a real sample may mix them at random. The conductivity is the ordered model's. Scattering by disorder is left out, so the disordered alloy's may be several times lower, above all where it mixes unlike masses.", "The forces are those of the ferromagnetic state that was calculated, at 0 K. Heat that the spins carry is left out, and so is their scattering of phonons. That scattering would lower the lattice's part, above all where the spins are disordered. In our test at 300 K, MnF₂, MnO and MnTe, and NiO and Fe₂O₃ with a U, came out at 0.7 to 1.4 times their measured conductivities, but Cr₂O₃ at 3.4 times.", "An element's sites are numbered in the order in which the structure lists them.", "Wavevectors q are in the reciprocal axes of the conventional cell.", "The values leave out spin–orbit coupling.", "The remaining notes are on the crystal's structure and ground state.", "The magnetic orders were compared without spin–orbit coupling, which is strong on Ir, and can change which is lowest.", "r²SCAN+U can choose the wrong magnetic order, or give one to a crystal that really has none.", "With a U, an order of the d orbitals can distort a crystal far more than it really does."], "caution": "Some of these results are doubtful; see the notes after them.", "values": {"conductivity_W_per_m_K": null}, "structure": {"cell": {"a": 9.39, "b": 9.62, "c": 6.605, "beta": 93.19}, "sites": [["Sr", "4e", 0, 0.113, 0.25], ["Sr", "8f", 0.1822, 0.4308, 0.3826], ["Co", "4e", 0, 0.7436, 0.25], ["Ir", "4c", 0.25, 0.25, 0], ["O", "8f", 0.0564, 0.3453, 0.0289], ["O", "8f", 0.1267, 0.0889, 0.9073], ["O", "8f", 0.2289, 0.3189, 0.7141]], "relaxed_in": "r²SCAN+U (U = 2.3 eV on Co)", "starting_structure": "a calculated one from the Materials Cloud three-dimensional crystals database, as copied in the data set Massive Atomic Diversity"}, "ground_state": {"method": "r²SCAN+U", "program": "dft", "energy_above_hull_meV_per_atom": 0, "magnetic_order": "ferromagnetic", "kind_of_order_is_decided_in_this_method": false}, "notes_on_the_results": {"notes": ["The conductivity isn't settled, since the fitted force constants give imaginary phonons, among them one of 14i cm⁻¹ at the zone-boundary point q = (1, 0, 0) (in the Brillouin zone of C2/c), with 50% of its kinetic energy on O (28% on O2 and 17% on O3), 27% on Co and 23% on Sr (15% on Sr2), so the crystal may be unstable at 0 K in this method, though the error from the fit or the k-points can be as large in a soft mode.", "With the imaginary modes simply left out, phono3py gives 2.2 W/(m K) at 300 K, as a mean over directions, with principal values from 1.8 to 2.8. That is by relaxation times and tunnelling, and without four-phonon scattering. It may be far off, and counts as no value. In our test in DFT, five real crystals with modes of up to 110i cm⁻¹ came out at 0.3 to 1.9 times their measured conductivities.", "A separate calculation of its harmonic spectrum, by frozen waves, found no imaginary mode at its own wavevectors.", "The remaining notes are on the crystal's structure and ground state.", "The crystal's relaxation began in space group R-3c with 22 atoms in the primitive cell, and didn't keep that symmetry.", "The magnetic order is undecided, since the lowest states are too close to rank with confidence.", "The crystal has moments on Ir, which has no U, and in our tests on such compounds the gap in r²SCAN+U was typically a third of HSE06's."]}, "run_times": {"this_property": ["Drawing of randomly displaced supercells: 3 s on 4 vCPUs (AMD EPYC).", "r²SCAN+U single point, 74 runs (spin-polarised): from 2.5 min (66 atoms, 24 k-points) to 58 min (110 atoms, 16 k-points) on 16 vCPUs, summing to 9.2 h.", "PBEsol+U single point, 4 runs (22 atoms, spin-polarised): from 14 s (16 k-points, light settings) to 21 s (32 k-points) on 4 vCPUs (AMD EPYC), summing to 69 s.", "PBEsol+U single point (22 atoms, 128 k-points, spin-polarised): 18 s on 16 vCPUs (AMD EPYC).", "PBEsol+U search for the lowest filling of the orbitals, 2 runs (22 atoms, 12 k-points, spin-polarised, light settings): 11 s to 1.9 min each on 4 vCPUs (AMD EPYC).", "PBEsol+U relaxation, 2 runs (22 atoms, spin-polarised): 22 s (128 k-points, 2 steps) and 33 s (75 k-points, 8 steps) on 16 vCPUs (AMD EPYC).", "PBEsol+U single point with band energies, 2 runs (22 atoms, 128 k-points, spin-polarised): 36 s (bands at 114 k-points) and 57 s (bands at 29 k-points) on 16 vCPUs.", "PBEsol+U DFPT permittivity and Born charges with their ground state (22 atoms, 128 k-points, 128-point k-mesh for the field's response in a reduced basis, spin-polarised): 5.7 min on 32 vCPUs (AMD EPYC).", "phono3py, harmonic phonons, after a fit of force constants to given forces (22 atoms, 250 q-points): 2.2 min on 16 vCPUs (Intel Xeon).", "phono3py, phonon Boltzmann transport by relaxation times with three-phonon scattering, after a fit of force constants to given forces (22 atoms, 250 q-points): 3.8 min on 16 vCPUs (Intel Xeon).", "Together these used 152 vCPU-hours."]}}